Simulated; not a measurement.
{"formula": "Ba3Tb2P4S16", "space_group": "Pbcn", "property": "relaxed structure and ground state", "method": {"name": "vdW-DF-cx", "program": "VASP 6.6.1", "in_general": "The crystal is relaxed with density functional theory in VASP, a plane-wave PAW code, using vdW-DF-cx, a nonlocal van der Waals functional, with spin. DFT starts from a learned potential's guess (PET-MAD or PET-OMat) where that lies near the starting structure, and from the starting structure too where the guess goes far. A few collinear magnetic orders are tried wherever a moment survives, and the relaxation keeps the starting symmetry unless such an order lowers it. All this is at 0 K, for perfectly ordered crystals, without zero-point energy, spin–orbit coupling or a Hubbard U. VASP gives the energies, forces and stresses, and our own optimiser moves the atoms and the cell, with the stress corrected for the finite cutoff.", "caveats": ["Holding 4f in the core can leave false steps in formation energy against La and Lu, which keep it in the valence. We haven't measured them in vdW-DF-cx. A frozen 4f shell overstates the lanthanides' contraction. In our r²SCAN tests against measured cells, insulators' volumes were typically 2% too large with Pr or Nd and 1 to 2% too small with Dy to Tm, against 0.5% too large with Y, La or Lu.", "Our PAW files hold the 4f electrons of Tb in the core, as those of a trivalent ion, so its 4f moments and levels are left out unless a method treats that shell by name."]}, "notes": ["Tb is calculated as trivalent, with its 4f electrons held in the core, so their moment and levels are left out.", "Holding 4f in the core can leave false steps in formation energy against La and Lu, which keep it in the valence. We haven't measured them in vdW-DF-cx. A frozen 4f shell overstates the lanthanides' contraction. In our r²SCAN tests against measured cells, insulators' volumes were typically 2% too large with Pr or Nd and 1 to 2% too small with Dy to Tm, against 0.5% too large with Y, La or Lu."], "structure": {"cell": {"a": 18.94, "b": 10.189, "c": 12.545}, "sites": [["Ba", "4c", 0, 0.1187, 0.25], ["Ba", "8d", 0.2284, 0.2145, 0.6132], ["Tb", "8d", 0.0739, 0.3711, 0.8877], ["P", "8d", 0.1036, 0.4957, 0.1396], ["P", "8d", 0.1308, 0.0573, 0.9536], ["S", "8d", 0.015, 0.3864, 0.0996], ["S", "8d", 0.0301, 0.1169, 0.9155], ["S", "8d", 0.0692, 0.3157, 0.6686], ["S", "8d", 0.1465, 0.0657, 0.1175], ["S", "8d", 0.1499, 0.1248, 0.3958], ["S", "8d", 0.1541, 0.4336, 0.2715], ["S", "8d", 0.1707, 0.4943, 0.5129], ["S", "8d", 0.1937, 0.2051, 0.8881]], "relaxed_in": "vdW-DF-cx", "starting_structure": "a measured one from the Crystallography Open Database", "before_relaxation": {"space_group": "Pbcn", "cell": {"a": 19.113, "b": 10.261, "c": 12.616}, "sites": [["Ba", "4c", 0, 0.1196, 0.25], ["Ba", "8d", 0.2278, 0.2111, 0.6112], ["Tb", "8d", 0.0736, 0.3715, 0.887], ["P", "8d", 0.1027, 0.4954, 0.1397], ["P", "8d", 0.1312, 0.0609, 0.9514], ["S", "8d", 0.0163, 0.3868, 0.1001], ["S", "8d", 0.0316, 0.1175, 0.9142], ["S", "8d", 0.0695, 0.3189, 0.6675], ["S", "8d", 0.1469, 0.0689, 0.1127], ["S", "8d", 0.1503, 0.1181, 0.3945], ["S", "8d", 0.1528, 0.4327, 0.2698], ["S", "8d", 0.1684, 0.4938, 0.5139], ["S", "8d", 0.1929, 0.2058, 0.8854]]}}, "values": {"volume_Å3_per_atom": 24.21, "density_g_per_cm3": 3.75, "formation_energy_eV_per_atom": -1.255, "band_gap_eV": 2.25, "least_direct_gap_eV": 2.26, "magnetic_order_without_4f_moments": "none"}, "measured": ["The calculation began from the structure of COD 4000674 (Klawitter et al., Chemistry of Materials, 2005, doi:10.1021/cm051860n)."], "notes_on_the_results": {"notes": ["Relaxed Ba₃Tb₂P₄S₁₆: space group Pbcn, 100 atoms in the primitive cell, 24.21 Å³ per atom, 3.75 g/cm³", "Neighbours: Ba1 has 8 S at 3.23 to 3.38 Å [distorted BaS₈ cube]. Ba2 has 9 S at 3.20 to 3.51 Å. Tb has 8 S at 2.74 to 2.99 Å. P1 and P2 have 4 S at 2.01 to 2.09 Å. S1 and S3 have 1 P at 2.06 to 2.07 Å, 2 Tb at 2.81 to 2.99 Å and 1 Ba at 3.26 to 3.33 Å. S2 and S6 have 1 P at 2.01 to 2.06 Å, 1 Tb at 2.74 to 2.90 Å and 1 Ba at 3.23 to 3.34 Å. S4 has 1 P at 2.08 Å and 3 Ba (1 at 3.25, 1 at 3.26 and 1 at 3.28 Å). S5 has 1 P at 2.03 Å and 2 Ba at 3.24 and 3.38 Å. S7 and S8 have 1 P at 2.04 to 2.09 Å, 1 Tb at 2.78 to 2.83 Å and 2 Ba at 3.20 to 3.51 Å. The shortest Ba–P distance is 3.80 Å.", "Formation energy: −1.255 eV per atom, from bcc Ba (space group Im-3m), hcp Tb (space group P6_3/mmc), black P (space group Cmce; measured enthalpies usually start from red P or else from white P, which lies higher) and orthorhombic S₈ (space group Fddd).", "Magnetism: no moments survive from a start with parallel spins. Tb's 4f moment is left out, since its 4f electrons are held in the core.", "Band gap (vdW-DF-cx): 2.25 eV, indirect, from Γ to a point near k = (0.06, 0.18, 0.19). At their nearest, the two edges' k-points lie 0.15 Å⁻¹ apart. The least direct gap is 2.26 eV, at a point near k = (0, 0, 0.17). Here k is in the reciprocal axes of the conventional cell."]}, "run_times": {"this_calculation": ["The learned potential PET-OMat, first guess at the structure, which DFT may not use (100 atoms): 12 s on 4 vCPUs (Intel Xeon).", "VASP, vdW-DF-cx single point, 2 runs (100 atoms): 24 min (4 k-points, spin-polarised, light settings) and 26 min (12 k-points) on 32 vCPUs (AMD EPYC).", "The learned potential PET-OMat, finite-difference Hessian to precondition DFT's relaxation (100 atoms): 26 s on 4 vCPUs (AMD EPYC).", "VASP, vdW-DF-cx relaxation (100 atoms, 4 k-points, 5 steps): 76 min on 32 vCPUs (AMD EPYC).", "VASP, vdW-DF-cx single point with band energies (100 atoms, 4 k-points, bands at 65 k-points): 2.3 h on 32 vCPUs (AMD EPYC).", "Together these used 142 vCPU-hours."]}}